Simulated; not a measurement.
{"formula": "Nb3O5", "space_group": "Cc", "property": "electric field gradients and quadrupole couplings", "method": {"name": "r²SCAN", "program": "dft", "known_error": "In our tests on 74 crystals, none a known magnet or with a U, 83 quadrupole couplings lay typically 10% from the measured ones, but small ones can be far off, and in four salts with nearly degenerate d orbitals Fe's Mössbauer splittings were mostly 1.6 to 3 times too large."}, "notes": ["The gradients are for atoms at rest. Vzz is the tensor's principal value of largest size. A coupling is the size of eQVzz/h, for the isotope's tabulated quadrupole moment Q (Stone, IAEA, INDC(NDS)-0833, 2021). A site's number counts its element's sites in the structure's order.", "The gradients are those of the magnetic state, whose order, uneven filling of the orbitals or slight distortion can give a site a gradient or an asymmetry that the structure's symmetry forbids. Where it makes a site's atoms differ, the largest is given. An NQR line leaves out the hyperfine field of that order, which would split it.", "The remaining notes are on the crystal's structure and ground state.", "r²SCAN can choose the wrong magnetic order, or give one to a crystal that really has none."], "caution": "Some of these results are doubtful; see the notes after them.", "values": {"sites": {"Nb1": {"Vzz_1e21_V_per_m2": -5.41, "asymmetry": 0.8, "Vzz_axis": "at 87° to its shortest bond (to O)", "isotope": "93Nb", "quadrupole_coupling_size_MHz": 41.9, "highest_NQR_line_MHz": 6.6}, "Nb2": {"Vzz_1e21_V_per_m2": 6.45, "asymmetry": 0.65, "Vzz_axis": "at 89° to its shortest bond (to O)", "isotope": "93Nb", "quadrupole_coupling_size_MHz": 49.9, "highest_NQR_line_MHz": 8.03}, "Nb3": {"Vzz_1e21_V_per_m2": 6.95, "asymmetry": 0.94, "Vzz_axis": "towards a neighbouring O", "isotope": "93Nb", "quadrupole_coupling_size_MHz": 53.8, "highest_NQR_line_MHz": 8.28}, "O1": {"Vzz_1e21_V_per_m2": -1.86, "asymmetry": 0.96, "isotope": "17O", "quadrupole_coupling_size_MHz": 1.15, "highest_NQR_line_MHz": 0.307}, "O2": {"Vzz_1e21_V_per_m2": -3.66, "asymmetry": 0.34, "isotope": "17O", "quadrupole_coupling_size_MHz": 2.27, "highest_NQR_line_MHz": 0.665}, "O3": {"Vzz_1e21_V_per_m2": 2.75, "asymmetry": 0.13, "isotope": "17O", "quadrupole_coupling_size_MHz": 1.7, "highest_NQR_line_MHz": 0.51}, "O4": {"Vzz_1e21_V_per_m2": 1.09, "asymmetry": 0.38, "isotope": "17O", "quadrupole_coupling_size_MHz": 0.673, "highest_NQR_line_MHz": 0.197}, "O5": {"Vzz_1e21_V_per_m2": -2.88, "asymmetry": 0.88, "isotope": "17O", "quadrupole_coupling_size_MHz": 1.78, "highest_NQR_line_MHz": 0.481}}}, "structure": {"cell": {"a": 10.638, "b": 5.107, "c": 7.794, "beta": 116.32}, "sites": [["Nb", "4a", 0, 0.0205, 0], ["Nb", "4a", 0.1033, 0.4645, 0.1779], ["Nb", "4a", 0.2176, 0.0091, 0.3718], ["O", "4a", 0.0056, 0.1523, 0.2572], ["O", "4a", 0.1104, 0.3185, 0.9321], ["O", "4a", 0.1991, 0.1718, 0.6224], ["O", "4a", 0.3054, 0.3452, 0.3462], ["O", "4a", 0.4191, 0.1577, 0.0308]], "relaxed_in": "r²SCAN", "starting_structure": "a guess, made by putting other elements into another crystal's structure, and relaxing or resizing it with learned potentials"}, "ground_state": {"method": "r²SCAN", "program": "dft", "energy_above_hull_meV_per_atom": 116, "magnetic_order": "antiferromagnetic"}, "notes_on_the_results": {"notes": ["By Löwdin's projections, Nb1's d orbitals hold 3.46 electrons, and dxy + dx²−y² − (dxz + dyz)/2 − dz² is −0.33, with z along the axis of Vzz; Nb2's d orbitals hold 3.56 electrons, and dxy + dx²−y² − (dxz + dyz)/2 − dz² is +0.22, with z along the axis of Vzz; Nb3's d orbitals hold 3.46 electrons, and dxy + dx²−y² − (dxz + dyz)/2 − dz² is +0.24, with z along the axis of Vzz. These counts move charge from anions to cations, so they compare only between sites with like neighbours, and to about 0.03 electron. A positive imbalance makes Vzz more positive, but uneven p orbitals, which aren't counted, often outweigh it.", "Where the asymmetry is near 1, Vzz's sign and axis say little.", "The remaining notes are on the crystal's structure and ground state.", "Another structure of this formula, one built by analogy in space group P2_1/c, lies 30 meV per atom below the crystal.", "In r²SCAN, a gap as narrow as this crystal's is often half the real one, or less."]}, "run_times": {"this_property": ["r²SCAN single point with electric field gradients (32 atoms, 96 k-points, spin-polarised): 69 s on 16 vCPUs (AMD EPYC).", "r²SCAN single point (32 atoms, 96 k-points, spin-polarised): 1.8 min on 16 vCPUs (AMD EPYC).", "Together these used 47 vCPU-minutes."]}}